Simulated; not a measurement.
{"formula": "Y8Sn5Sb", "space_group": "I-4", "property": "barrier to an atom's migration", "of": {"atom": "Y", "mechanism": "vacancy", "path": "the easiest that leads in all three directions"}, "method": {"name": "r²SCAN in a supercell, on paths from nudged elastic bands in the learned potential PET-OMat", "program": "The DFT code, with UPET 0.3.1 and ASE 3.30 for the paths", "known_error": "For vacancies in eight pure metals in our tests, plain r²SCAN missed measured barriers by 0.12 eV on average."}, "notes": ["The barrier is the least energy, above the lowest form of one isolated vacancy, at which the hops that were found join into one network in three directions. The energy to make the vacancy, its binding to other defects, and zero-point motion are left out.", "The supercell has 56 atoms and repeats every 13.1 Å, with the crystal's lattice held. The vacancy is neutral, since the crystal is a metal.", "The potential's own figures and the size corrections come from structures that the learned potential PET-OMat relaxed and DFT didn't. The potential was trained on PBE.", "Each energy has its own size correction, for the strain between the defect and its periodic copies, which the potential finds in a cell of 280 atoms.", "PET-OMat takes no spins as input, and learned mostly from parallel ones.", "An element's sites are numbered in the order in which the structure lists them.", "The search follows a limited number of forms and hops, and can miss a lower path.", "Fixed settings of the search for hops, unless a run says otherwise: BFGS relaxes the defect's forms to 0.015 eV/Å or for 150 steps, whichever comes first. Each hop is first relaxed halfway along, in up to 5 of the roomiest ways past the atoms in between. Only hops that may bear on a barrier, and a few more, get a band, by one of those ways. Another way gets one only if its middle lies below that band's top, so a lower way can be missed. A band starts with 5 to 9 images between its ends, and has springs of 1 eV/Å² and the improved tangent. FIRE moves it to 0.3 eV/Å or for 25 steps, and then, with its top image climbing and looser limits for the others, to 0.04 eV/Å or for 80 steps. A band that passes a resting place is split there. A top image that hasn't settled is then moved on its own, by BFGS. A hop is given up if its ends relax to other places, if over 0.12 eV/Å is left on its top image, or if an atom jumps over 2.2 Å between images. In a larger cell BFGS relaxes each form and saddle to 0.01 eV/Å or for 110 steps, with a saddle kept from moving along its unstable mode, or along its band if none is found. It counts as lost there if its fastest atom's distance to one of its 4 nearest neighbours changes by over 0.3 Å. Any band still running 120 minutes into the search is stopped, and so is any relaxation at 180 minutes.", "Fixed settings of the denser bands in PET-OMat: up to 12 hops that still have no saddle, and may decide the easiest path or the barrier that was asked for, get such bands from two starts, and keep the lower. Those have 7 to 35 images between their ends, whatever number the run has set, and springs of 5 eV/Å². FIRE moves them whole for up to 250 steps, and only then do their top images climb, by BFGS. They are given up 220 minutes into the search, and in this potential the search's other two limits on time are 180 minutes longer than usual.", "Fixed settings of DFT's correction of a hop: it takes up to 10 quasi-Newton steps, which start from the potential's force constants and move no atom over 0.2 Å. They end once the next is predicted to change the energy by under 0.02 eV, or 0.06 after the last that is allowed, and that change is added. A saddle whose first forces reach 0.15 eV/Å (rms) is also tested by a step off it, if any step is left.", "The values leave out spin–orbit coupling."], "caution": "Some of these results are doubtful; see the notes after them.", "values": {"barrier_in_all_three_directions_eV": 0.7, "hops_calculated_in_DFT": [{"between": "Y1 and Y1", "length_Å": 3.57, "direction": "in the ab plane", "saddle_above_the_lowest_form_eV": 0.5}, {"between": "Y1 and Y2", "length_Å": 3.6, "direction": "in the bc plane", "saddle_above_the_lowest_form_eV": 0.68}, {"between": "Y1 and Y2", "length_Å": 3.57, "saddle_above_the_lowest_form_eV": 0.69}, {"between": "Y2 and Y2", "length_Å": 3.6, "direction": "in the ab plane", "saddle_above_the_lowest_form_eV": 0.7}], "energy_above_the_lowest_form_eV": {"Y1": 0.0, "Y2": 0.02}, "neighbours_of_the_moving_atom": {"at_the_limiting_saddle": "2 Sn at 2.93 Å and 1 Sb at 3.24 Å", "nearest_other_atom_there": "Sn at 3.45 Å", "nearest_Sn_there_had_they_not_moved": "2.61 Å", "nearest_Sn_when_it_is_on_its_lattice_site": "5 at 3.08 to 3.35 Å"}, "size_correction_in_the_barrier_eV": -0.04, "by_the_learned_potential_alone": {"barrier_in_all_three_directions_eV": 0.62, "energies_along_the_limiting_hop_without_size_correction_eV": [0.01, 0.21, 0.53, 0.66, 0.53, 0.2, 0.02], "limiting_hop_bows_by_Å": 0.3}}, "structure": {"cell": {"a": 9.282, "c": 9.286}, "sites": [["Y", "8g", 0.0705, 0.1787, 0.3045], ["Y", "8g", 0.0713, 0.3197, 0.9439], ["Sn", "2a", 0, 0, 0], ["Sn", "8g", 0.1256, 0.2501, 0.6241], ["Sb", "2c", 0, 0.5, 0.25]], "relaxed_in": "r²SCAN", "starting_structure": "a calculated one from the Alexandria database"}, "ground_state": {"method": "r²SCAN", "program": "dft", "energy_above_hull_meV_per_atom": 21, "magnetic_order": "ferromagnetic", "kind_of_order_is_decided_in_this_method": false}, "notes_on_the_results": {"notes": ["As the potential relaxes it, without DFT, the vacancy is lowest at Y1. It is 0.01 eV higher at Y2.", "For the vacancy, DFT's energy is that of a structure which the potential relaxed and DFT didn't, since DFT's forces on it were already small. Only hops between Y's own sites were tried, though in an alloy a path through another element's may be lower.", "The vacancy and the saddle were both started with a spin, and ended with none.", "On the potential's vacancy and saddle, r²SCAN found forces of 0.05 eV/Å (rms). Relaxing the saddle in r²SCAN moved atoms by up to 0.08 Å. That took 1 step for the saddle.", "Of 12 candidate hops, the potential has a finished band for 4. Those with no finished band include one from Y1 to Y2, of 4.01 Å along ⟨111⟩, whose roughly relaxed middle lies at 2.07 eV.", "The easiest path, which crosses the crystal in the (1 −1 0) plane, takes 0.69 eV, by a calculation that rests partly on structures which only the potential relaxed.", "In the supercell the potential has 0.66 eV for the saddle that limits its own easiest path, and on the same structures, with no atom moved, a second potential, MACE-MPA-0, has 0.50 eV.", "The remaining notes are on the crystal's structure and ground state.", "The magnetic order is undecided, since no order with opposed spins was tried. DFT often gives a metal weak moments that the real one lacks, so this one's may not be real."]}, "run_times": {"this_property": ["The learned potential PET-OMat, relaxations and nudged elastic bands for a vacancy's hops, then single points of the smaller cell in MACE-MPA-0 (55 atoms, at least 4 paths, minima and saddles relaxed again with 279 atoms): 1.8 min on 16 vCPUs (AMD EPYC).", "The learned potential PET-OMat, finite-difference Hessian to precondition DFT's steps, 6 runs (55 atoms): 18 to 35 s each on 4 vCPUs, summing to 2.4 min.", "r²SCAN single point, 22 runs (55 atoms, 4×4×4 k-mesh, spin-polarised): 4.5 to 18 min each on 16 vCPUs, summing to 4.5 h.", "Together these used 72 vCPU-hours."]}}